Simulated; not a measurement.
{"formula": "Fe8Pt", "space_group": "I4/mmm", "property": "magnetic moments under pressure", "method": {"name": "r²SCAN, from cells of slightly less and more volume with the shape and atoms relaxed, at 0 K", "program": "dft", "known_error": "In our tests of r²SCAN on three strongly magnetic metals, the net moment's fall with pressure was within 12% of the measured one in two of them, but three times too small in YFe₂, and in 29 crystals whose d ln m/d ln V was 1 or more, another meta-GGA found no magnetic order in half, and typically differed by a factor of two in the rest."}, "notes": ["The values leave out spin–orbit coupling.", "The remaining notes are on the crystal's structure and ground state.", "r²SCAN puts the magnetic metals Cr, Fe and Co too low in energy beside many of their compounds, so one that has been made can seem unstable, most of all where that element is among its competing phases.", "r²SCAN can give a metal moments that are too large, or that the real one lacks, and can choose the wrong order."], "caution": "The crystal's structure or ground state is in some doubt; see the notes after the results.", "structure": {"cell": {"a": 8.713, "c": 2.902}, "sites": [["Fe", "8h", 0.3283, 0.3283, 0], ["Fe", "8i", 0.3356, 0, 0], ["Pt", "2a", 0, 0, 0]], "relaxed_in": "r²SCAN", "starting_structure": "a calculated one from the Alexandria database"}, "values": {"log_moment_slope_with_log_volume": 0.51, "hydrostatic_bulk_modulus_GPa": 186}, "ground_state": {"method": "r²SCAN", "program": "dft", "energy_above_hull_meV_per_atom": 11, "magnetic_order": "ferromagnetic"}, "notes_on_the_results": {"notes": ["With 2% less and more volume (steps of 0.02 in ln V), and the shape and atoms relaxed, in the same magnetic order, the pressure changes by +3.94 and −3.48 GPa, which is a bulk modulus of 186 GPa. Each 1% of volume changes a by 0.32% and c by 0.36%.", "The integral of the spin density's size, which is 2.76 μB per atom, changes by −0.98% when squeezed and by +1.08% when stretched, so d ln m/d ln V is 0.51. The net moment changes by −0.176 and +0.211 μB per formula unit.", "The remaining notes are on the crystal's structure and ground state.", "The crystal lies 11 meV per atom above another structure of this formula, one from our own calculations in space group R-3."]}, "run_times": {"this_property": ["r²SCAN relaxation in a fixed cell, 7 runs (9 atoms, 768 k-points, spin-polarised): from 15 s (1 step) to 22 s (3 steps) on 16 vCPUs (AMD EPYC), summing to 2.2 min."]}}